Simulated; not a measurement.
{"formula": "BaGe6N8", "space_group": "Imm2", "property": "band gap under pressure", "method": {"name": "r²SCAN, from cells of slightly less and more volume with the shape and atoms relaxed, at 0 K", "program": "dft", "known_error": "In our tests of r²SCAN on nine mostly stiff crystals without moments, the gap's dE/d ln V was on average 1.0 eV from the measured one and its dE/dP 7 meV per GPa, though a soft crystal's error per GPa can be many times that."}, "notes": ["The remaining notes are on the crystal's structure and ground state.", "The gap in r²SCAN is typically 20 to 30% too narrow, by our tests."], "caution": "Some of these results are doubtful; see the notes after them.", "values": {"gap_slope_with_pressure_meV_per_GPa": null, "gap_slope_with_log_volume_eV": null, "least_direct_gap_slope_with_log_volume_eV": null, "hydrostatic_bulk_modulus_GPa": 130}, "structure": {"cell": {"a": 8.325, "b": 9.773, "c": 5.105}, "sites": [["Ba", "2a", 0, 0, 0], ["Ge", "4d", 0, 0.3748, 0.4695], ["Ge", "8e", 0.2038, 0.3406, 0.9787], ["N", "4c", 0.2018, 0, 0.5572], ["N", "4d", 0, 0.3113, 0.1279], ["N", "8e", 0.185, 0.3061, 0.622]], "relaxed_in": "r²SCAN", "starting_structure": "a guess, made by putting other elements into another crystal's structure, and relaxing or resizing it with learned potentials"}, "ground_state": {"method": "r²SCAN", "program": "dft", "energy_above_hull_meV_per_atom": 0, "band_gap_eV": 3.44, "magnetic_order": "none"}, "notes_on_the_results": {"notes": ["With 2% less and more volume (steps of 0.02 in ln V), and the shape and atoms relaxed, the pressure changes by +2.72 and −2.49 GPa, which is a bulk modulus of 130 GPa. Each 1% of volume changes a by 0.39%, b by 0.32% and c by 0.29%.", "The r²SCAN gap changes by +7 meV when squeezed and by −144 meV when stretched. Those make no single slope. The squeezed side alone gives a dE/d ln V of −0.34 eV and the stretched side −7.20, and neither counts as a result.", "The least direct gap changes by +32 meV when squeezed and by −86 meV when stretched. Those make no single slope. The squeezed side alone gives a dE/d ln V of −1.61 eV and the stretched side −4.31, and neither counts as a result."]}, "run_times": {"this_property": ["r²SCAN relaxation in a fixed cell, 6 runs (15 atoms, 192 k-points): from 17 s (3 steps) to 35 s (6 steps) on 16 vCPUs (AMD EPYC), summing to 2.3 min.", "r²SCAN single point with band energies, 3 runs (15 atoms, 45 k-points): from 16 s (bands at 38 k-points) to 38 s (bands at 37 k-points) on 4 vCPUs (AMD EPYC), summing to 91 s.", "Together these used 43 vCPU-minutes."]}}